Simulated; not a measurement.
{"formula": "CaZn5Al2", "space_group": "Immm", "property": "plasma frequency and Fermi velocity", "method": {"name": "r²SCAN", "program": "The DFT code and BoltzTraP2 26.3.1", "known_error": "In our tests on 28 metals, its plasma frequencies missed the measured ones by 13% in the median and were mostly too high, most of all in the magnets Fe and FeSn, at 1.7 and 2.6 times the measured."}, "notes": ["BoltzTraP2 interpolated the bands from 1794 irreducible k-points. The sums over the Fermi surface are at 300 K, without spin–orbit coupling. The plasma frequency is Drude's, unscreened. All electrons are taken to have one mean free path λ, which isn't calculated. Correlations that make electrons heavier are left out."], "values": {"plasma_frequency_eV": 5.8, "rms_fermi_velocity_1e5_m_per_s": 9.46, "resistivity_times_mean_free_path_1e-16_ohm_m2": 14.5, "lowest_plasma_frequency_eV": 5.01, "highest_plasma_frequency_eV": 6.55, "resistivity_times_mean_free_path_along_best_axis_1e-16_ohm_m2": 12.3, "resistivity_times_mean_free_path_along_worst_axis_1e-16_ohm_m2": 18.1}, "structure": {"cell": {"a": 4.026, "b": 7.004, "c": 10.075}, "sites": [["Ca", "2a", 0, 0, 0], ["Zn", "2d", 0.5, 0, 0.5], ["Zn", "8l", 0, 0.1841, 0.3695], ["Al", "4j", 0.5, 0, 0.2514]], "relaxed_in": "r²SCAN", "starting_structure": "a calculated one from the Alexandria database"}, "ground_state": {"method": "r²SCAN", "program": "dft", "energy_above_hull_meV_per_atom": 79, "magnetic_order": "none"}, "notes_on_the_results": {"notes": ["The plasma frequency is 6.55 eV along a, 5.74 along b and 5.01 along c, with a root mean square of 5.80. On their own k-mesh, these sums have 0.26 states per eV and atom at the Fermi level.", "The resistivity times λ is 12.3 × 10⁻¹⁶ Ω m² along a, 14.3 along b and 18.1 along c, with a harmonic mean of 14.5."]}, "run_times": {"this_property": ["r²SCAN single point with band energies (8 atoms, 320 k-points, bands at 98 k-points): 10 s on 4 vCPUs (AMD EPYC).", "r²SCAN single point with band energies, 6 runs (8 atoms, 320 k-points): from 7 s (bands at 244 k-points) to 17 s (bands at 1,794 k-points) on 16 vCPUs (AMD EPYC), summing to 67 s.", "BoltzTraP2, band interpolation and Boltzmann transport, 4 runs (8 atoms, 5 bands): from 10 s (645 irreducible k-points) to 22 s (1,794 irreducible k-points) on 4 vCPUs (Intel Xeon), summing to 55 s.", "Together these used 22 vCPU-minutes."]}}